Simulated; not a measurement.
{"formula": "Ba2LaOsO6", "space_group": "C2/m", "property": "refractive index and optical absorption", "method": {"name": "r²SCAN by independent particles, moved to HSE06's gap, without excitons, local fields, phonons or spin–orbit coupling", "program": "dft", "known_error": "We have no test on magnets, and in our tests on 54 other crystals with direct gaps over 1.2 eV, it missed the refractive index measured below the gap by 3% on average."}, "notes": ["Spin–orbit coupling, which is left out, may change the gap and this spectrum.", "The onsets share the error of HSE06's gap. In our one test on a magnet of a 4d or 5d metal HSE06's gap was about 2 eV wider than the measured one, and in 44 magnetic insulators of 3d metals it missed by 0.7 eV on average.", "The remaining notes are on the crystal's structure and ground state.", "The magnetic orders were compared without spin–orbit coupling, which is strong on Os, and can change which is lowest.", "r²SCAN can choose the wrong magnetic order, or give one to a crystal that really has none."], "caution": "Some of these results are doubtful; see the notes after them.", "values": {"refractive_index_at_long_wavelengths": 2.19, "electronic_permittivity": 4.79, "refractive_index_at_589_nm": 2.31, "refractive_index_at_589_nm_by_polarisation": {"at 23° from a": 2.28, "at 45° from c": 2.29, "at 41° from b": 2.37}, "birefringence_at_long_wavelengths": 0.045, "birefringence_at_589_nm": 0.085, "abbe_number": null, "onset_of_direct_absorption_at_1_per_μm_eV": 2.83, "onset_above_band_gap_eV": 0.71, "onset_of_direct_absorption_at_10_per_μm_eV": 2.93, "direct_absorption_at_589_nm_per_μm": 0, "efficiency_of_an_ideal_solar_cell_0.5_μm_thick_by_direct_absorption_percent": 5.2}, "structure": {"cell": {"a": 10.483, "b": 6.042, "c": 6.113, "beta": 125.23}, "sites": [["Ba", "4i", 0.248, 0, 0.7446], ["La", "2a", 0, 0, 0], ["Os", "2d", 0, 0.5, 0.5], ["O", "4i", 0.2735, 0, 0.2207], ["O", "8j", 0.0282, 0.2705, 0.303]], "relaxed_in": "r²SCAN", "starting_structure": "a calculated one, made by putting other elements into a structure from the Materials Project or the Crystallography Open Database and relaxing it with the learned potential PET-OMat"}, "ground_state": {"method": "r²SCAN", "program": "dft", "energy_above_hull_meV_per_atom": 0, "magnetic_order": "antiferromagnetic"}, "notes_on_the_results": {"notes": ["Every transition is moved up by 1.16 eV, which makes the least direct gap 2.31 eV, as in HSE06. The band gap in HSE06 is 2.11 eV, and without phonons nothing is absorbed between the two.", "The transition across r²SCAN's least direct gap is weak: its Kane energy 2|p|²/m is 0.03 eV, as a mean over polarisations. That is summed over the 2 transitions within about 0.03 eV of the lowest. The first transition at that point whose mean Kane energy is 1 eV or more lies 2.07 eV higher.", "Direct absorption that is under 1 per μm, but can still matter in a thick piece, begins at the least direct gap of 2.31 eV.", "The polarisations' onsets lie close together: their spread, from where one reaches 1 per μm to where all do, is 0.08 eV.", "Up to 9 eV, the mean ε₂, smoothed by 0.1 eV, has peaks of 5.1 at 3.0 eV, 6.0 at 5.2 eV, 2.4 at 6.2 eV and 7.7 at 7.8 eV.", "The mean index rises by 0.1703 from 656 to 486 nm, for an Abbe number of 7.7, which doesn't count, since the crystal absorbs at or near those wavelengths.", "Sunlight (AM1.5G) offers 12.3 mA/cm² above the band gap of 2.11 eV, of which a film 500 nm thick on a mirror, with no reflection at its front, absorbs 3.2 by direct transitions. With only the radiative loss of a perfect absorber with that gap, a film's efficiency would be 5.2%. That is as uncertain as the absorption near the edge.", "The shift exceeds the gap that it corrects, so the strength of the absorption near the edge is uncertain. Where that absorption is strong, the index is uncertain too, even at long wavelengths. In a magnet one shift for all transitions is crude, and those within an ion's own shell, which colour many such crystals, are missing. If p, d or f levels of Os form a band edge, spin–orbit coupling mixes them, which can brighten a weak or forbidden transition, though not one that parity forbids. r²SCAN misplaces the f levels of La, so the transitions from or to them are unreliable.", "The remaining notes are on the crystal's structure and ground state.", "Without a U, the gap in r²SCAN of a compound with moments on an open d shell can be several times too narrow."]}, "run_times": {"this_property": ["HSE06 single point with band energies (20 atoms, 24 k-points, bands at 5 k-points, spin-polarised): 69 s on 16 vCPUs (Intel Xeon).", "r²SCAN single point with independent-particle optics (20 atoms, 108 k-points, 203 bands, k·p interpolation between the k-points, spin-polarised): 2.2 min on 16 vCPUs (Intel Xeon).", "r²SCAN single point with independent-particle optics (20 atoms, 108 k-points, 1 k-point for the optics, 81 empty bands, spin-polarised): 2.0 min on 16 vCPUs (Intel Xeon).", "Together these used 85 vCPU-minutes."]}}